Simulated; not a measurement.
{"property": "capture of carriers at a defect's level", "host": "β-Si₃N₄", "formula": "Si3N4", "space_group": "P6_3/m", "defect": "Rh on a site of Si", "symbol": "Rh_Si", "level": "(+1/0)", "series": ["Capture at the levels of Rh_Si in β-Si₃N₄", "Capture at the (+1/0) level of Rh_Si in β-Si₃N₄, alone and with a neighbouring defect", "Capture at the (+1/0) level of defects on a site of Si in β-Si₃N₄", "Capture at the (+1/0) level of Rh on a cation's site, in several hosts"], "method": "Every value is calculated by DFT, and not measured, in our plane-wave PAW DFT code. Each is under its method's name: the screened hybrid HSE06; DD-r²SCAN, which is r²SCAN with a share of 1/ε∞ = 0.248 of unscreened exact exchange; the middle-range hybrid HISS; or plain r²SCAN, whose gap is too narrow. The cell has 168 sites, on r²SCAN's lattice, with one mean-value k-point and smooth cutoffs centred on 480 eV (HSE06 and HISS) and 510 eV (DD-r²SCAN and r²SCAN). Each charge's start came from a search of many sites, shapes and spins in r²SCAN and HSE06. HSE06 relaxed those starts. To find two states that a downhill path joins, one charge's structure is then given the other charge and relaxed. Each method relaxed both states at those spins, and followed each along the line through the minima, with closed shells kept unpolarised. Lower electronic states were searched for at both minima's structures, and not at the other points. The points take a looser SCF tolerance than the default, which moved a test's energy by under 0.2 meV. Where the carrier leaves its orbital on the defect, the difference of the two curves is extended as a straight line. Levels have Kumagai and Oba's correction (Phys. Rev. B 89, 195205), and count from that method's own band edges. The ions beyond the cell are added, as a second vibration that a point charge displaces, to the relaxation energies, Huang–Rhys factors, light, barriers and cross-sections. Cross-sections follow Alkauskas, Yan and Van de Walle (Phys. Rev. B 90, 075202), on each method's anharmonic curves. All take HSE06's electron–phonon coupling with the bands within 26 meV of the edge, uncorrected for the cell's charge, and a point charge's Sommerfeld factor at HSE06's harmonic mean mass. That analysis is by our own code. There is no spin–orbit coupling, dispersion term, vibrational entropy or narrowing of the gap by vibrations.", "lab_check": {"result": "This kind missed most of the marks that were set before it was compared with measurements. Only its levels passed. The figures are HSE06's, mostly for Si, Ge and GaN, and no gate oxide or silicon nitride was checked.", "levels": "Passed in HSE06 and DD-r²SCAN, and missed in the other two. 55 of 57 were found, and missed by 0.13 eV on average (10% of the gap), and by up to 0.67. DD-r²SCAN's missed by 0.13, HISS's by 0.18 and r²SCAN's by 0.28. Differences within a host missed by 0.14 eV, which is 90% of their mean size, though those over 0.2 eV had the right sign in 93% of pairs. The only three in oxides (Ga₂O₃ and ZnO) were all about 0.4 eV too shallow (34 to 71% of their depth). HSE06's gaps of GaN and AlN are 8% too narrow, and the other hybrids' 5 to 16% too wide. Oxides' gaps may be further off.", "relaxation_energies": "Missed. 20 were too large by 0.17 eV on average (53% of the measured mean), as an offset and not a factor, and the other hybrids' were larger still. In GaN about 0.07 eV of that comes from how the measured ones are defined. Changes within a host were good to 28%, and those over 0.1 eV had the right sign in 96% of pairs. Ten phonon energies were 37% too low, largely as they leave out the ions beyond the cell.", "light": "Missed. All 16 energies were too low, by 0.45 eV on average (17%; DD-r²SCAN's missed by 12% and HISS's by 11%) and by up to 1.3 in ZnO, though changes over 0.2 eV within a host all had the right sign. Ten widths in GaN were within 11% on average, but their order was unreliable.", "cross_sections": "Missed badly. 30 of 44 got a value. The 16 that release under three times their relaxation energy were off by a median factor of 10, and by up to 10⁵. The other 14 were off by a median factor of about 6,000, and by up to 10¹⁰ or more, nearly all too low, as were all 7 at attractive centres.", "barriers": "Missed. The cross-sections' own had a value for only 11, which missed by 0.02 eV on average, or as much as their size. Of the 16 classical barriers on the curves, 8 were under 0.1 eV, and the rest were 0.12 to 2.3 eV. So a high barrier or a small cross-section here doesn't show that the real capture is slow."}, "known_error": "A random sample, of 69 levels of 25 defects, was repeated in HSE06 in a cell about twice as large, at one k-point. In gaps over 2 eV the levels moved by 0.3% of the gap on average, the relaxation energies by 1.5% of their mean and the barriers by 5% of theirs. In narrower gaps those were 1.3%, 7% and 27%, the last mostly in a few cases. Cross-sections typically moved under twofold, but at worst by over 10⁵ (in Ge). By the later, fuller set of those repeats, about one in nine distances between the minima, and one in seven Huang–Rhys factors, moved by 10% or more. Searching 26 crossings in all coordinates changed their barriers by about 20% of their mean, and lowered 5 by over 0.1 eV. In a small cell, VASP's HSE06 repeated 172 sums of the two relaxation energies to 0.3% of their mean in the wider gaps, and to 0.5% in the narrower. In one more it ended in another electronic state, and was 55% higher. A barrier that rests on an extended curve is rough. Searching 47 defects again, with three times the random moves, found a state that was over 0.1 eV lower at 5 of their 154 stable charges (3%), all in oxides.", "definitions": "Q is the mass-weighted distance along the straight line from the higher charge's minimum (x = 0) to the lower's (x = 1). A charge's relaxation energy is its energy at the other's structure above its own minimum. Its phonon energy is from the cell's curvature along Q about that minimum, and its Huang–Rhys factor counts the phonons in its relaxation. A barrier on the curves is the least classical energy at which the two states meet, with the carrier at its band's edge. Tunnelling or a crossing off the line can make a real activation energy far lower, and a repulsive centre's field adds to it. Marcus's is (released − λ)²/4λ, for the mean relaxation energy λ, where the two are within twofold. A capture is inverted if it releases more than the final charge's relaxation energy. Light's energies are vertical ones, between the level and that band's edge. They're given where they lie in the gap and both charges keep the carrier on the defect, and don't show that it glows. A width is at half height, for a Gaussian. It takes one vibration along the line for all those in the cell, and so is narrower than they would give wherever soft and stiff ones both take part. A cross-section is for direct capture by many phonons alone, into one final structure, and is the coefficient over √(3kT/m), with the density-of-states mass. It leaves out capture through excited or hydrogen-like states, other vibrations, Auger capture and light, so a real one can be far larger. The carrier is taken to be in its band, though many oxides trap holes by themselves. A host's atom between the sites, with an empty site beside it, has sometimes just swung aside by about 1 Å, with its bonds whole. A small v is a vacancy.", "band_gap_eV": {"HSE06": 5.77, "DD-r²SCAN": 6.95, "HISS": 6.62, "r²SCAN": 4.99}, "level_above_valence_band_eV": {"HSE06": 1.1, "DD-r²SCAN": 1.51, "HISS": 1.34, "r²SCAN": 0.72}, "distance_between_the_minima_u½Å": {"HSE06": 1.54, "DD-r²SCAN": 1.53, "HISS": 1.56, "r²SCAN": 1.44}, "longest_move_of_an_atom_Å": {"HSE06": 0.12, "DD-r²SCAN": 0.12, "HISS": 0.12, "r²SCAN": 0.11}, "part_of_each_relaxation_energy_from_ions_beyond_the_cell_eV": 0.21, "states": [{"charge": 1, "net_spin_μB": 0, "structure_in_HSE06": "One Rh lies on a 4-fold site of Si, with 4 N at 1.80 to 1.93 Å.", "relaxation_energy_eV": {"HSE06": 0.67, "DD-r²SCAN": 0.71, "HISS": 0.75, "r²SCAN": 0.58}, "phonon_energy_meV": {"HSE06": 41, "DD-r²SCAN": 42, "HISS": 43, "r²SCAN": 39}, "Huang_Rhys_factor": {"HSE06": 13.0, "DD-r²SCAN": 13.0, "HISS": 14.0, "r²SCAN": 11.0}}, {"charge": 0, "net_spin_μB": 1, "structure_in_HSE06": "One Rh lies 0.32 Å from a 4-fold site of Si, with 4 N at 1.84 to 2.00 Å.", "relaxation_energy_eV": {"HSE06": 0.73, "DD-r²SCAN": 0.76, "HISS": 0.8, "r²SCAN": 0.64}, "phonon_energy_meV": {"HSE06": 43, "DD-r²SCAN": 45, "HISS": 45, "r²SCAN": 42}, "Huang_Rhys_factor": {"HSE06": 14.0, "DD-r²SCAN": 14.0, "HISS": 15.0, "r²SCAN": 12.0}}], "electron_capture": {"reaction": "Rh_Si(+1) + e⁻ → Rh_Si(0)", "centre": "attractive", "energy_released_eV": {"HSE06": 4.67, "DD-r²SCAN": 5.44, "HISS": 5.29, "r²SCAN": 4.27}, "barrier_rests_on_an_extended_curve_in": "HSE06, DD-r²SCAN, HISS and r²SCAN", "barrier_on_the_curves_eV": {"HSE06": "over 2.5", "DD-r²SCAN": "over 2.5", "HISS": "over 2.5", "r²SCAN": "over 2.5"}, "Marcus's_barrier_eV": {"HSE06": "over 2.5", "DD-r²SCAN": "over 2.5", "HISS": "over 2.5", "r²SCAN": "over 2.5"}, "emitted_light_eV": {"HSE06": 3.94, "DD-r²SCAN": 4.67, "HISS": 4.48, "r²SCAN": 3.63}, "its_width_at_0_K_eV": {"HSE06": 0.53, "DD-r²SCAN": 0.52, "HISS": 0.54, "r²SCAN": 0.51}, "absorbed_light_that_frees_the_carrier_eV": {"HSE06": 5.34, "DD-r²SCAN": 6.15, "HISS": 6.03, "r²SCAN": 4.85}, "doubts_on_the_cross_section": "In HSE06 the capture releases over three times its relaxation energy, where one vibration gives far too little, and other routes usually take over. An attractive centre often captures much faster through its hydrogen-like states.", "direct_multiphonon_cross_section_at_300_K_cm²": {"HSE06": "under 1e-24", "DD-r²SCAN": "under 1e-24", "HISS": "under 1e-24", "r²SCAN": "under 1e-24"}, "in_HSE06": {"coupling_eV_per_u½Å": 0.0042, "coupling_taken_at": "Rh_Si(0)", "Sommerfeld_factor_at_300_K": 14.0}}, "hole_capture": {"reaction": "Rh_Si(0) + h⁺ → Rh_Si(+1)", "centre": "neutral", "energy_released_eV": {"HSE06": 1.1, "DD-r²SCAN": 1.51, "HISS": 1.34, "r²SCAN": 0.72}, "barrier_on_the_curves_eV": {"HSE06": 0.08, "r²SCAN": 0.01}, "Marcus's_barrier_eV": {"HSE06": 0.06, "DD-r²SCAN": 0.21, "HISS": 0.1, "r²SCAN": 0.0}, "emitted_light_eV": {"HSE06": 0.43, "DD-r²SCAN": 0.81, "HISS": 0.59, "r²SCAN": 0.14}, "its_width_at_0_K_eV": {"DD-r²SCAN": 0.51}, "absorbed_light_that_frees_the_carrier_eV": {"HSE06": 1.83, "DD-r²SCAN": 2.28, "HISS": 2.14, "r²SCAN": 1.36}, "doubts_on_the_cross_section": "With the coupling at Rh_Si(0) instead, HSE06 gives 2.9e-17 cm².", "direct_multiphonon_cross_section_at_300_K_cm²": {"HSE06": 5.2e-16, "DD-r²SCAN": 2.9e-17, "HISS": 2e-16, "r²SCAN": 1.7e-15}, "its_range_among_the_hybrids_in_decades": 1.3, "in_HSE06": {"coupling_eV_per_u½Å": 0.019, "coupling_taken_at": "Rh_Si(+1)", "Sommerfeld_factor_at_300_K": 1.0, "coefficient_at_300_K_cm³_per_s": 6.1e-09, "cross_section_cm²": {"150 K": 6.2e-16, "450 K": 5.3e-16}, "its_activation_energy_near_300_K_eV": 0.0}}, "agreement_between_methods": {"the_level_lies": {"in the gap's lower half": "HSE06, DD-r²SCAN, HISS and r²SCAN"}, "the_lower_barrier_on_the_curves_is": {"the hole's": "HSE06, DD-r²SCAN, HISS and r²SCAN"}, "the_electron's_capture_is": {"inverted": "HSE06, DD-r²SCAN, HISS and r²SCAN"}, "the_hole's_capture_is": {"inverted": "HSE06, DD-r²SCAN, HISS and r²SCAN"}, "range_of_λ_among_the_hybrids_as_percent_of_its_mean": 10}, "atoms_in_HSE06": {"orbital_that_takes_the_carrier": "By Löwdin's projections at x = 0.5 and one k-point, which can make like atoms differ, it has 43% on Rh1 (mostly d), 14% on N1 (mostly p), 11% on N3 (mostly p), 10% on N2 (mostly p) and 8% on N4 (mostly p), and 1% on the half of the atoms that is furthest from the defect.", "bonds_and_near_distances_that_change_most_Å_from_+1_to_0": ["N5–Rh1 2.734 → 2.600", "N4–Rh1 1.928 → 2.000", "Si2–N1 1.775 → 1.713", "N3–Rh1 1.899 → 1.953", "N2–Rh1 1.898 → 1.950", "N3–Si1 1.737 → 1.692"], "columns": "atom | place at x = 0, in Å from the defect's middle | move to x = 1, in Å | moments at x = 0 and 1, in μB | Bader charges likewise", "nearest_atoms": ["Rh1 | 0.00 0.00 0.00 | 0.10 0.00 0.00 | 0.00 0.57 | 1.35 1.24", "N1 | 1.32 -1.21 0.00 | 0.05 -0.10 -0.01 | 0.00 0.07 | -1.65 -1.83", "N2 | -0.35 0.96 -1.60 | -0.05 0.05 0.01 | 0.00 0.08 | -1.83 -1.96", "N3 | -0.35 0.96 1.60 | -0.05 0.05 0.00 | 0.00 0.08 | -1.84 -1.97", "N4 | -1.58 -1.10 0.00 | 0.04 -0.05 0.00 | 0.00 0.05 | -1.84 -1.97", "N5 | 2.42 1.26 0.00 | -0.04 -0.04 0.00 | 0.00 0.00 | -2.32 -2.31", "Si1 | -0.43 2.69 1.47 | -0.02 0.01 0.00 | 0.00 0.02 | 3.19 3.19", "Si2 | 0.96 -2.95 0.00 | 0.02 -0.03 0.00 | 0.00 0.01 | 3.19 3.20", "N6 | 2.56 -3.56 0.00 | 0.01 -0.08 0.00 | 0.00 0.01 | -2.37 -2.39"]}, "curves_in_HSE06": {"columns": "x | Q in u½Å | the cell's energy in eV above its own minimum, of Rh_Si(+1) | of Rh_Si(0). Brackets mark a point that the curve leaves out, as one charge's electrons are changing their state there or before it, and a dash one that wasn't obtained.", "points": ["-2.33 | -3.59 | 2.600 | –", "-1.71 | -2.64 | 1.401 | –", "-1.12 | -1.74 | 0.602 | –", "-0.55 | -0.84 | 0.142 | (1.029)", "0.00 | 0.00 | 0.000 | 0.521", "0.25 | 0.39 | 0.029 | 0.294", "0.50 | 0.77 | 0.117 | 0.131", "0.75 | 1.16 | 0.262 | 0.033", "1.00 | 1.54 | 0.463 | 0.000", "1.52 | 2.34 | 1.051 | 0.141", "2.06 | 3.19 | 1.910 | 0.601", "2.62 | 4.05 | (2.984) | 1.399", "3.21 | 4.96 | (4.251) | 2.596"]}, "host_crystal": {"primitive_cell_Å": ["0.0000 0.0000 -2.9061", "3.8027 -6.5865 0.0000", "-7.6055 0.0000 0.0000"], "supercell_matrix": [[0, 2, 1], [0, 1, -1], [-4, -1, 0]], "nearest_image_Å": 13.2, "means_over_directions_in_r²SCAN": {"optical_permittivity": 4.02, "static_permittivity": 7.75, "mean_longitudinal_optical_phonon_meV": 130}, "masses_of_one_band_and_valley_in_HSE06": {"electron": {"density_of_states": 0.71, "harmonic_mean": 0.47}, "hole": {"density_of_states": 1.0, "harmonic_mean": 0.96}}}, "run_times": ["HSE06 relaxation and search for lower electronic states in our DFT code, 3 runs (168 atoms): 24 to 41 s each on one H200.", "HSE06 in our DFT code: both charges' relaxations, the points of both curves, and the searches for lower electronic states (168 atoms): 177 s on one H200.", "HSE06 relaxation of the perfect supercell, and band edges in the primitive cell, in our DFT code (168 atoms): 27 s on one H200.", "HSE06 electron–phonon couplings with the band edges in our DFT code (168 atoms): 83 s on one H200.", "DD-r²SCAN in our DFT code: both charges' relaxations, the points of both curves, and the searches for lower electronic states (168 atoms): 216 s on one H200.", "DD-r²SCAN relaxation of the perfect supercell, and band edges in the primitive cell, in our DFT code (168 atoms): 17 s on one H200.", "HISS in our DFT code: both charges' relaxations, the points of both curves, and the searches for lower electronic states (168 atoms): 300 s on one H200.", "HISS relaxation of the perfect supercell, and band edges in the primitive cell, in our DFT code (168 atoms): 37 s on one H200.", "r²SCAN in our DFT code: both charges' relaxations, the points of both curves, and the searches for lower electronic states (168 atoms): 502 s on 32 vCPUs (AMD EPYC).", "r²SCAN relaxation of the perfect supercell, and band edges in the primitive cell, in our DFT code (168 atoms): 12 s on 32 vCPUs (AMD EPYC)."]}